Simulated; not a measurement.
{"formula": "Y2MgRhO6", "space_group": "R3", "property": "effective masses", "method": {"name": "r²SCAN without spin–orbit coupling or phonons, as the bare bands' conductivity masses, averaged over each edge's carriers at 300 K", "program": "The DFT code and BoltzTraP2 26.3.1"}, "notes": ["A carrier's mass is the harmonic mean over directions.", "The distance to the next band is the least at one k-point, among the states within 0.1 eV of the edge.", "The masses are averaged over magnetic domains.", "The moments are held in their order, which a real crystal may have lost at 300 K. Another order, even of nearly the same energy, can halve or double a heavy mass.", "The remaining notes are on the crystal's structure and ground state.", "r²SCAN can choose the wrong magnetic order, or give one to a crystal that really has none."], "caution": "Some of these results are doubtful; see the notes after them.", "values": {"electron_mass_mₑ": 5.8, "electron_masses_by_direction_mₑ": {"in the ab plane": 4.9, "along c": 9.2}, "electron_density_of_states_mass_mₑ": 7.3, "effective_density_of_conduction_states_at_300_K_per_cm3": 4.9e+20, "distance_to_the_next_conduction_band_of_its_spin_eV": 2.26, "hole_mass_mₑ": 3.7, "hole_masses_by_direction_mₑ": {"in the ab plane": 4.2, "along c": 3.1}, "hole_density_of_states_mass_mₑ": 3.4, "effective_density_of_valence_states_at_300_K_per_cm3": 1.6e+20, "distance_to_the_next_valence_band_of_its_spin_eV": 0.09}, "structure": {"cell": {"a": 5.472, "c": 13.603}, "sites": [["Y", "3a", 0, 0, 0], ["Y", "3a", 0, 0, 0.4973], ["Mg", "3a", 0, 0, 0.2258], ["Rh", "3a", 0, 0, 0.7194], ["O", "9b", 0.0691, 0.3427, 0.7951], ["O", "9b", 0.0729, 0.7189, 0.2966]], "relaxed_in": "r²SCAN", "starting_structure": "a calculated one from the Alexandria database"}, "ground_state": {"method": "r²SCAN", "program": "dft", "energy_above_hull_meV_per_atom": 84, "magnetic_order": "antiferromagnetic"}, "notes_on_the_results": {"notes": ["The gap of these bands, 0.16 eV, is well under HSE06's, 1.62, but HSE06 can overstate the gaps of such compounds, so either may be the nearer.", "The real crystal may be a metal, without these band edges.", "The magnetic cell is twice as large as the crystal's primitive cell. That folds the bands, so the next band can be the same one, brought from another wavevector.", "The remaining notes are on the crystal's structure and ground state.", "Another structure of this formula, one built by analogy with a form of La₂MgRhO₆, in space group P2_1/c, lies 63 meV per atom below the crystal.", "In its magnetic order, a distortion strains the crystal by up to 1.2% and shifts atoms by up to 0.03 Å, which is averaged out in the structure that is given.", "Without a U, the gap in r²SCAN of a compound with moments on an open d shell can be several times too narrow.", "The ground state leaves out spin–orbit coupling, which is strong on Rh, and can change or remove the moments, and with them the order and any gap."], "on_the_method": {"known_error": "We have no test on magnets or on bands as narrow as its electrons' and holes', whose masses depend strongly on the functional, and whose real carriers often hop as small polarons."}}, "run_times": {"this_property": ["r²SCAN single point with band energies, 5 runs (20 atoms, 400 k-points, spin-polarised): from 64 s (bands at 1 k-point) to 2.3 min (bands at 293 k-points) on 16 vCPUs (AMD EPYC), summing to 8.6 min.", "BoltzTraP2, band interpolation and Boltzmann transport (20 atoms, 10 bands, 393 irreducible k-points): 6 s on 4 vCPUs (AMD EPYC).", "Together these used 2.3 vCPU-hours."]}}